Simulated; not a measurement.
{"formula": "KCdVCl6", "space_group": "Cc", "property": "orbital make-up of the electronic states", "method": {"name": "r²SCAN+U+rVV10 (U = 1 eV on V), with Löwdin's projections of the states", "program": "our DFT code", "known_error": "In our tests on eleven compounds of Cr to Ni, VASP's U, which acts on other orbitals than our DFT code's, gave the d states 1 to 9 points more of the valence edge, in one made the lowest empty state another band's, and moved the d states' centre up by up to 0.4 eV and the anion's p down by up to 0.6 in the five where those were compared, while another choice of orbitals often changes a share by 10 to 60% of itself."}, "notes": ["Our DFT code projects the states on free atoms' orbitals, made orthogonal by Löwdin's method, and our own script averages over energy, so counts and shares are approximate.", "A shell's centre is the mean energy of the middle 80% of its filled states, over all its element's atoms, and its marks are the means around their 10% and 90% points. Its count includes its share of the bonds, so a formally empty shell has one too.", "In our tests against measurement (in arXiv:1505.05245 and arXiv:2007.11150), r²SCAN put the d states of Zn and Cd 1.6 to 3.2 eV too high.", "Energies are from the valence-band top, and states are counted down to −17 eV. A shell may have gaps between its marks, so its centre is a mean and needn't be a level. Weight in a distant band can pull a mark far out, and the centre too.", "The U lowers the filled states of the shell that it acts on and raises the empty ones, so these figures depend on its size.", "The shares of the highest filled and the lowest empty state are means over any states that are degenerate with them. Those within 0.3 eV can differ, since a flatter band nearby can outweigh that state.", "The rest of the states lies in shells that aren't named, such as most elements' outer s, or in no orbital, as between the atoms. Most metals' empty p shells aren't projected on, so their neighbours' counts and shares take in part of that weight.", "The remaining notes are on the crystal's structure and ground state.", "In our tests on five chlorides and bromides, the gap in r²SCAN with a U was up to 1.5 eV too narrow.", "r²SCAN+U+rVV10 can choose the wrong magnetic order, or give one to a crystal that really has none.", "With a U, an order of the d orbitals can distort a crystal far more than it really does."], "caution": "The crystal's structure or ground state is in some doubt; see the notes after the results.", "values": {"filled_shells": {"K 3p": {"electrons_per_atom": 6.0, "centre_eV": -11.85, "lower_mark_eV": -11.9, "upper_mark_eV": -11.8}, "Cd 4d": {"electrons_per_atom": 10.0, "centre_eV": -7.07, "lower_mark_eV": -7.2, "upper_mark_eV": -6.5}, "V 3d": {"electrons_per_atom": 3.3, "centre_eV": -1.74, "lower_mark_eV": -4.7, "upper_mark_eV": -0.1}, "Cl 3p": {"electrons_per_atom": 5.6, "centre_eV": -2.18, "lower_mark_eV": -3.7, "upper_mark_eV": -1.0}}, "shares_within_0.3_eV_of_the_valence_band_top_percent": {"V 3d": 65, "Cl 3p": 33, "the rest": 2}, "shares_within_0.3_eV_of_the_conduction_band_bottom_percent": {"V 3d": 86, "Cl 3p": 12, "the rest": 2}, "shares_of_the_highest_filled_state_percent": {"V 3d": 63, "Cl 3p": 35, "the rest": 1}, "shares_of_the_lowest_empty_state_percent": {"V 3d": 86, "Cl 3p": 11, "the rest": 3}}, "structure": {"cell": {"a": 6.564, "b": 11.344, "c": 13.128, "beta": 90.16}, "sites": [["K", "4a", 0, 0.0021, 0], ["Cd", "4a", 0.0001, 0.3328, 0.25], ["V", "4a", 0.0009, 0.3338, 0.75], ["Cl", "4a", 0.1278, 0.4859, 0.642], ["Cl", "4a", 0.1641, 0.1891, 0.6441], ["Cl", "4a", 0.2074, 0.1829, 0.1406], ["Cl", "4a", 0.2937, 0.3223, 0.8576], ["Cl", "4a", 0.3298, 0.3041, 0.3595], ["Cl", "4a", 0.3675, 0.0117, 0.3563]], "relaxed_in": "r²SCAN+U+rVV10 (U = 1 eV on V)", "starting_structure": "a calculated one from the Alexandria database"}, "ground_state": {"method": "r²SCAN+U+rVV10", "program": "our DFT code", "energy_above_hull_meV_per_atom": 21, "magnetic_order": "antiferromagnetic"}, "notes_on_the_results": {"notes": ["The highest energy at which K 3p holds most of the states is −11.77 eV, and the next band begins 4.55 eV above that.", "The remaining notes are on the crystal's structure and ground state.", "The crystal's relaxation began in space group P-31c with 18 atoms in the primitive cell, and didn't keep that symmetry.", "The electrons with a U may settle in several states, and this is the lowest that a search found in this cell."]}, "run_times": {"this_property": ["Our DFT code, r²SCAN+U+rVV10 single point with density of states (36 atoms, 36 k-points, 225-point k-mesh for the density of states, spin-polarised): 13 min on 16 vCPUs (Intel Xeon)."]}}